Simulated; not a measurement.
{"material": "A free film of polar orthorhombic (Pca2₁) Hf0.5Zr0.5O2 with (100) faces, 6 layers of cations thick, at its crystal's own lattice, with 2 × (HCl taken up) on each face of the cell", "series": ["A free film of polar orthorhombic (Pca2₁) Hf0.5Zr0.5O2 with (100) faces, 6 layers of cations thick, at its crystal's own lattice, with both faces ended alike. What changes is the ending.", "A free film of a compound in the phase polar orthorhombic (Pca2₁) with (100) faces, 6 layers of cations thick, at its crystal's own lattice, with 2 × (HCl taken up) on each face of the cell. What changes is the compound.", "A free film of Hf0.5Zr0.5O2 with faces that come from the fluorite cube's {100}, 6 layers of cations thick, at its crystal's own lattice, with 2 × (HCl taken up) on each face of the cell. What changes is the phase and its face.", "A free film of polar orthorhombic (Pca2₁) Hf0.5Zr0.5O2 with (100) faces, 6 layers of cations thick, at its crystal's own lattice, with n × (HCl taken up) on each face of the cell. What changes is the number n."], "method": "Plane-wave PAW DFT in VASP 6.6.1, with static nuclei and a 600 eV cutoff, on a neutral periodic film of Zr6Hf6O24Cl4H4 with 14 Å of vacuum and a dipole correction. It was cut from the crystal's r²SCAN+rVV10 structure (indexed on a cell of 5.248, 5.039 and 5.061 Å at 90.0°, 90.2° and 90.0°), with a face of 5.039 × 5.061 Å at 90.0°. Hf and Zr fill alternate planes, which cross the film. Energies are on a 2×2 k-mesh that is shifted off Γ. Levels are on a 2×2 one with Γ, which can miss a band's edge, and so are HSE06's energies, as differences from r²SCAN+rVV10's. One-shot HSE06 is HSE06's energy and levels on r²SCAN+rVV10's orbitals, without self-consistency. There is no vibrational energy, substrate or electrode. The learned potential PET-MAD, with an electrostatic term of ours, relaxed 966 arrangements of a face on 1 cut of the crystal, with the inside held, and then 26 whole films. With its steps, r²SCAN+rVV10 relaxed 1 structure. No larger cell was searched, and no other phase unless the film fell into it. Every atom was free, with no symmetry. The other functionals' values are single points on that structure and on its crystal's. By our own marks, a film keeps its phase if at most a twentieth of its middle layers' bonds break, as few are new, and as vectors they lie within 0.35 Å of the crystal's on average. A bond that moves by over 1.2 Å counts as broken.", "known_errors": ["We have no measured energy for this sort of ending.", "The crystals' ionisation energies in HSE06, one-shot or self-consistent, against 9 from photoemission on oxides and GaN: 7% off on average (our mark is 10%), and 3 are too large in size; the changes between them are 71% off (mark 50%), and 24 of 27 go the right way. This missed our marks.", "A search with twice the effort, from another seed, found a lower form, by over 0.02 J/m², in 3 of 34 films with an ending or moved ions that keep their phase. The largest gain was 0.09 J/m², or 8% of their mean surface energy.", "The records give the forms so found, but a film with no such start may have missed as much.", "With hydrogen on the faces, the levels depend on which of several nearly tied arrangements is lowest. In 33 of our first 94 watered films with several forms, those within 0.1 eV of each other differed by over 0.5 eV in the vacuum's step, and by up to 1.9 eV, or 30% of an ionisation energy.", "In PBEsol, Quantum ESPRESSO's energies for each area differ from VASP's by 1.1% on average, in 82 of our bare films.", "On average over the 306 of our bare Hf0.5Zr0.5O2 films that had both, one-shot HSE06 differs from self-consistent HSE06 by 0.2% in the energy for each area, +0.05 eV (+0.6%) in the ionisation energy and +0.13 eV (+2.4%) in the gap."], "doubts": ["Some of these results are doubtful; see the notes after them."], "thickness_at_the_crystal's_density_nm": 1.57, "r²SCAN+rVV10_phase": "Of the 42 bonds that its middle has as cut, it has broken 0, and it has made 0 new. As vectors they lie 0.04 Å from the crystal's. The coordination there is 6.7. So it keeps its phase.", "energies": {"about": "The film's energy over that of its crystal and the gases, for the area of its two faces, so it's their mean. The cell takes up 4 HCl, as free molecules at 0 K.", "surface_energy_J_per_m2": {"r²SCAN+rVV10": -0.038, "r²SCAN": -0.017, "PBEsol": -0.078, "LDA": -0.384, "one-shot HSE06": 0.039, "HSE06": 0.033}, "the_compound's_usual_phase": "monoclinic (P2₁/c)", "the_film's_energy_over_that_phase's_crystal_and_the_gases_meV_per_cation": {"r²SCAN+rVV10": 28.5, "r²SCAN": 50.2, "PBEsol": 34.4, "LDA": -58.4, "one-shot HSE06": 76.5, "HSE06": 75.3}, "its_own_crystal's_part_of_that_meV_per_cation": {"r²SCAN+rVV10": 38.7, "r²SCAN": 54.6, "PBEsol": 55.2, "LDA": 43.3, "one-shot HSE06": 66.1, "HSE06": 66.5}, "coverage": "7.84 × (HCl taken up) per nm²", "energy_of_the_change_from_the_bare_film_eV": {"for": "each (HCl taken up)", "r²SCAN+rVV10": -1.522, "r²SCAN": -1.288, "PBEsol": -1.291, "LDA": -1.755, "one-shot HSE06": -1.124, "HSE06": -1.126, "methods_agree_on_the_sign": "yes"}}, "r²SCAN+rVV10_stress": {"about": "The film's stress beyond its crystal's, as the mean of its two faces. It's positive where a face would shrink, and x is along the cell's first axis.", "surface_stress_N_per_m": {"xx": -4.67, "yy": -4.92, "xy": 1.38}}, "r²SCAN+rVV10_polarisation": {"the_crystal's_bound_charge_by_formal_charges": "0.04 e on each face of the cell (3 μC/cm²), positive on the top", "cations'_mean_shift_against_the_anions_along_x_y_and_the_normal_A": {"in_the_crystal": [0.0, -0.288, 0.015], "in_the_film's_middle": [0.001, -0.274, 0.006]}, "about_that_shift": "The film's is the crystal's, plus the mean change in each middle cation's offset from the centre of the 8 anions that are its nearest in the unstrained crystal.", "that_shift_in_the_middle_along_the_crystal's_as_percent_of_it": 95}, "levels_eV": {"the_top's_vacuum_over_the_bottom's": {"r²SCAN+rVV10": -0.24, "r²SCAN": -0.24, "PBEsol": -0.22, "LDA": -0.22, "HSE06": -0.25}, "about_the_edges": "Against the vacuum beside each face. The film's own edges are its last filled and first empty levels, wherever in the film they lie. The crystal's edges are those of the bulk, placed by the mean potential at the middle layers' cations, so they leave out surface states and confinement.", "the_film's_own_edges": {"r²SCAN+rVV10": {"top": {"ionisation_energy": 7.73, "electron_affinity": 4.2}, "bottom": {"ionisation_energy": 7.97, "electron_affinity": 4.44}, "gap": 3.53}, "one-shot HSE06": {"top": {"ionisation_energy": 8.4, "electron_affinity": 3.73}, "bottom": {"ionisation_energy": 8.63, "electron_affinity": 3.97}, "gap": 4.66}, "HSE06": {"top": {"ionisation_energy": 8.35, "electron_affinity": 3.82}, "bottom": {"ionisation_energy": 8.59, "electron_affinity": 4.07}, "gap": 4.53}}, "the_crystal's_edges": {"r²SCAN+rVV10": {"top": {"ionisation_energy": 8.69, "electron_affinity": 4.2}, "bottom": {"ionisation_energy": 8.93, "electron_affinity": 4.44}, "gap": 4.49}, "one-shot HSE06": {"top": {"ionisation_energy": 9.44, "electron_affinity": 3.73}, "bottom": {"ionisation_energy": 9.68, "electron_affinity": 3.97}, "gap": 5.71}, "HSE06": {"top": {"ionisation_energy": 9.45, "electron_affinity": 3.83}, "bottom": {"ionisation_energy": 9.69, "electron_affinity": 4.07}, "gap": 5.62}}, "change_in_the_crystal's_ionisation_energy_from_the_bare_film_as_the_faces'_mean": {"r²SCAN+rVV10": 0.93, "one-shot HSE06": 0.92, "HSE06": 0.94, "methods_agree_on_the_sign": "yes"}}, "r²SCAN+rVV10_structure": {"about": "Coordinations are Hoppe's effective ones, with their weighted bond lengths. An anion's charge is Bader's, with its hydrogens'. A face's anions are those down to 1.2 Å under its outer layer of cations.", "space_group_within_0.05_A": "P1", "its_cut_leaves_two_like_faces": true, "the_crystal": {"coordination": 6.8, "bond_A": 2.139, "bader_charge_e": 2.67, "anions": ["4 O on 3 cations at 2.11 Å, -1.33 e", "4 O on 4 cations at 2.18 Å, -1.34 e"]}, "layers_of_cations_from_the_top": {"coordination": [6.4, 6.6, 6.7, 6.7, 6.7, 6.4], "bond_A": [2.174, 2.133, 2.136, 2.136, 2.134, 2.178], "bader_charge_e": [2.63, 2.67, 2.67, 2.67, 2.67, 2.63]}, "spacings_between_them_A": [2.644, 2.631, 2.628, 2.631, 2.648], "their_changes_from_the_crystal's_percent": [0.7, 0.3, 0.1, 0.3, 0.9], "each_face's_anions_and_any_foreign_ones_inside": {"top": ["1 Cl on 1 cation at 2.51 Å, -0.68 e", "1 Cl on 2 cations at 2.68 Å, -0.66 e", "1 O on 3 cations at 2.10 Å, -1.31 e", "1 O on 4 cations at 2.20 Å, -1.34 e", "2 OH on 2 cations at 2.06 Å, -0.64 e"], "bottom": ["1 Cl on 1 cation at 2.53 Å, -0.68 e", "1 Cl on 2 cations at 2.66 Å, -0.66 e", "1 O on 3 cations at 2.10 Å, -1.31 e", "1 O on 4 cations at 2.20 Å, -1.34 e", "2 OH on 2 cations at 2.07 Å, -0.65 e"]}, "cell_A": [[5.039, 0.0, 0.0], [0.0, 5.061, 0.0], [0.0, 0.0, 32.0]], "fractional_positions": {"Cl": "0.0648 0.0840 0.7818; 0.5767 0.5126 0.7688; 0.5745 0.0253 0.2339; 0.0628 0.5998 0.2182", "H": "0.6064 0.0320 0.7656; 0.1162 0.6620 0.7545; 0.1080 0.1816 0.2468; 0.6168 0.5480 0.2368", "O": "0.5496 0.0103 0.7369; 0.0886 0.5991 0.7259; 0.9484 0.0782 0.6827; 0.4685 0.4648 0.6706; 0.4721 0.9703 0.6608; 0.9358 0.5748 0.6465; 0.0667 0.0806 0.6010; 0.5388 0.4751 0.5872; 0.5391 0.9790 0.5795; 0.0717 0.5812 0.5636; 0.9362 0.0863 0.5191; 0.4641 0.4773 0.5046; 0.4644 0.9809 0.4977; 0.9306 0.5849 0.4814; 0.0662 0.0879 0.4370; 0.5384 0.4804 0.4227; 0.5379 0.9841 0.4151; 0.0710 0.5849 0.3996; 0.9375 0.0891 0.3544; 0.4710 0.4775 0.3414; 0.4650 0.9792 0.3317; 0.9431 0.5890 0.3180; 0.0818 0.1191 0.2755; 0.5496 0.5211 0.2649", "Hf": "0.2553 0.2308 0.7132; 0.7347 0.2226 0.6292; 0.2697 0.2257 0.5470; 0.7332 0.2290 0.4649; 0.2683 0.2318 0.3827; 0.7258 0.2407 0.3020", "Zr": "0.7294 0.7282 0.7003; 0.2660 0.7255 0.6191; 0.7365 0.7275 0.5369; 0.2662 0.7294 0.4548; 0.7363 0.7319 0.3725; 0.2512 0.7443 0.2877"}}, "notes_on_the_results": {"doubts": ["The bare film that its change counts from is only metastable, 0.04 J/m² over one that has left the phase, in r²SCAN+rVV10."]}, "run_times": ["a crystal's r²SCAN+rVV10 relaxation in VASP, with steps from PET-MAD, 2 runs (12 atoms): 255 to 281 s each on 16 vCPUs (AMD EPYC, Intel Xeon).", "a search of the faces with the learned potential PET-MAD, 5 runs (36 to 44 atoms): 199 to 378 s each on 16 vCPUs (AMD EPYC, Intel Xeon).", "a film's r²SCAN+rVV10 relaxation in VASP, with steps from PET-MAD, 3 runs (36 to 44 atoms): 528 to 859 s each on 16 vCPUs (AMD EPYC).", "relaxations with the learned potential PET-MAD, 3 runs (36 to 44 atoms): 28 to 48 s each on 8 vCPUs (Intel Xeon).", "a film's single points in VASP, in r²SCAN+rVV10, r²SCAN, PBEsol and the LDA, with Bader's charges by critic2, 2 runs (36 to 44 atoms): 488 to 941 s each on 16 vCPUs (AMD EPYC).", "a film's one-shot HSE06 single point in VASP, after one in r²SCAN+rVV10, 2 runs (36 to 44 atoms): 352 to 427 s each on 16 vCPUs (AMD EPYC).", "a film's HSE06 single point in VASP, after one in r²SCAN+rVV10, 2 runs (36 to 44 atoms): 1,780 to 3,320 s each on 32 vCPUs (AMD EPYC).", "a crystal's single points in VASP, in r²SCAN+rVV10, r²SCAN, PBEsol and the LDA, with Bader's charges by critic2 (12 atoms): 170 s on 8 vCPUs (AMD EPYC).", "a crystal's one-shot HSE06 single point in VASP, after one in r²SCAN+rVV10, 3 runs (12 atoms): 130 to 210 s each on 8 vCPUs (AMD EPYC).", "a crystal's HSE06 single point in VASP, after one in r²SCAN+rVV10 (12 atoms): 836 s on 16 vCPUs (AMD EPYC).", "a crystal's single points in VASP, in r²SCAN+rVV10, r²SCAN, PBEsol and the LDA, with Bader's charges by critic2, 2 runs (12 atoms): 169 to 322 s each on 16 vCPUs (AMD EPYC).", "a crystal's HSE06 single point in VASP, after one in r²SCAN+rVV10, 2 runs (12 atoms): 929 to 1,161 s each on 32 vCPUs (AMD EPYC).", "a molecule's r²SCAN+rVV10 relaxation in VASP, and its single points in the other functionals (2 atoms): 239 s on 16 vCPUs (AMD EPYC)."]}